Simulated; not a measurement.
{"series": "Core levels of compounds of Ga, as free molecules", "what_changes": "the ligands", "about": "These values are gathered from the members' own records, and the series may have further members that aren't given here. A pair of members is compared in the methods that have both. The methods disagree on it if two put it in opposite orders, each by more than any stated margin, and it's otherwise too close to tell if one is within that margin. Signs are counted likewise. A percentage is null where the mean size is within the margin. Agreement between methods doesn't show that they're right.", "quantities": [{"quantity": "Ga 2p3/2 binding energy from the vacuum level, in eV", "methods_and_checks": ["Plane-wave PAW DFT in VASP 6.6.1, as the difference of total energies with and without a core hole, corrected on a surface for the hole's periodic images. Each functional takes the same structure, which r²SCAN+rVV10 in our DFT code relaxed, mostly from a learned potential's proposal. Each element's binding energies are tied to one measured line, so the functionals' agreement on their size shows little, and it's their changes between members that test them. The runs have a frozen core, and on our test molecules r²SCAN's 2p shifts of Al, Si, P and S were on average 6 to 7% larger than all-electron PySCF's, by up to 0.6 eV, and some metals' were off by as large a share or more. A small shift whose initial- and final-state parts nearly cancel can be off by a larger one. A member with unlike atoms of an element gives the sort that its note names. Unless the quantity names an element, that atom can be of another element from one member to the next, as the one that binds comes first. Outside metals each face has its own zero, its vacuum level, so a change of binding energy between faces includes that of their potentials, and spectra wouldn't show it as it stands. Members can differ in their site and coverage, and their own records have the known errors."], "members": [{"member": "GaF3", "note": "2p3/2 of Ga bonded to 3 F; its sort is unchecked against measurements", "r²SCAN": 1127.11, "HSE06": 1127.28, "RPBE": 1126.77, "PBEsol": 1126.89}, {"member": "GaBr3", "note": "2p3/2 of Ga bonded to 3 Br; its sort is unchecked against measurements", "r²SCAN": 1125.75, "HSE06": 1125.84, "RPBE": 1125.43, "PBEsol": 1125.52}, {"member": "GaI3", "note": "2p3/2 of Ga bonded to 3 I; its sort is unchecked against measurements", "r²SCAN": 1125.16, "HSE06": 1125.28, "RPBE": 1124.86, "PBEsol": 1124.96}, {"member": "GaMe2Cl", "note": "2p3/2 of Ga bonded to 2 C and Cl; its sort is unchecked against measurements", "r²SCAN": 1124.21, "HSE06": 1124.25, "RPBE": 1124.02, "PBEsol": 1124.08}, {"member": "GaMe3", "note": "2p3/2 of Ga bonded to 3 C; its sort is unchecked against measurements", "r²SCAN": 1123.16, "HSE06": 1123.16, "RPBE": 1123.01, "PBEsol": 1123.07}, {"member": "GaMe2(OiPr)", "note": "2p3/2 of Ga bonded to O and 2 C; its sort is unchecked against measurements", "r²SCAN": 1123.3, "HSE06": 1123.36, "RPBE": 1123.12, "PBEsol": 1123.19}, {"member": "GaEt3", "note": "2p3/2 of Ga bonded to 3 C; its sort is unchecked against measurements", "r²SCAN": 1122.76, "HSE06": 1122.77, "RPBE": 1122.61, "PBEsol": 1122.66}, {"member": "Ga(NMe2)3", "note": "2p3/2 of Ga bonded to 3 N; its sort is unchecked against measurements", "r²SCAN": 1122.61, "HSE06": 1122.7, "RPBE": 1122.46, "PBEsol": 1122.48}, {"member": "Ga(iPr)3", "note": "2p3/2 of Ga bonded to 3 C; its sort is unchecked against measurements", "r²SCAN": 1122.53, "HSE06": 1122.53, "RPBE": 1122.39, "PBEsol": 1122.43}, {"member": "Ga(tBu)3", "note": "2p3/2 of Ga bonded to 3 C; its sort is unchecked against measurements", "r²SCAN": 1122.48, "HSE06": 1122.49, "RPBE": 1122.36, "PBEsol": 1122.38}, {"member": "Ga(acac)3", "note": "2p3/2 of Ga bonded to 6 O; its sort is unchecked against measurements", "r²SCAN": 1122.53, "HSE06": 1122.69, "RPBE": 1122.35, "PBEsol": 1122.37}, {"member": "Ga(NEt2)3", "note": "2p3/2 of Ga bonded to 3 N; its sort is unchecked against measurements", "r²SCAN": 1122.41, "HSE06": 1122.51, "RPBE": 1122.26, "PBEsol": 1122.28}], "agreement": {"margin": 0.1, "all methods": {"on_each_member's_sign": {"agree": 12, "disagree": 0}, "on_each_pair's_order": {"agree": 55, "disagree": 0, "too_close_to_tell": 11}}, "HSE06 against r²SCAN": {"on_each_member's_sign": {"agree": 12, "disagree": 0}, "on_each_pair's_order": {"agree": 57, "disagree": 0, "too_close_to_tell": 9}, "mean_difference": 0.0708, "mean_absolute_difference_as_percent_of_the_mean_size": 0.0, "mean_absolute_difference_in_changes_between_members_as_percent_of_their_mean_size": 4.3}, "RPBE against r²SCAN": {"on_each_member's_sign": {"agree": 12, "disagree": 0}, "on_each_pair's_order": {"agree": 58, "disagree": 0, "too_close_to_tell": 8}, "mean_difference": -0.198, "mean_absolute_difference_as_percent_of_the_mean_size": 0.0, "mean_absolute_difference_in_changes_between_members_as_percent_of_their_mean_size": 4.9}, "PBEsol against r²SCAN": {"on_each_member's_sign": {"agree": 12, "disagree": 0}, "on_each_pair's_order": {"agree": 58, "disagree": 0, "too_close_to_tell": 8}, "mean_difference": -0.142, "mean_absolute_difference_as_percent_of_the_mean_size": 0.0, "mean_absolute_difference_in_changes_between_members_as_percent_of_their_mean_size": 3.3}}}, {"quantity": "C 1s binding energy from the vacuum level, in eV", "methods_and_checks": ["Plane-wave PAW DFT in VASP 6.6.1, as the difference of total energies with and without a core hole, corrected on a surface for the hole's periodic images. Each functional takes the same structure, which r²SCAN+rVV10 in our DFT code relaxed, mostly from a learned potential's proposal. Each element's binding energies are tied to one measured line, so the functionals' agreement on their size shows little, and it's their changes between members that test them. The runs have a frozen core, and on our test molecules r²SCAN's 2p shifts of Al, Si, P and S were on average 6 to 7% larger than all-electron PySCF's, by up to 0.6 eV, and some metals' were off by as large a share or more. A small shift whose initial- and final-state parts nearly cancel can be off by a larger one. A member with unlike atoms of an element gives the sort that its note names. Unless the quantity names an element, that atom can be of another element from one member to the next, as the one that binds comes first. Outside metals each face has its own zero, its vacuum level, so a change of binding energy between faces includes that of their potentials, and spectra wouldn't show it as it stands. Members can differ in their site and coverage, and their own records have the known errors."], "members": [{"member": "GaMe2Cl", "note": "1s of C bonded to 3 H and Ga; its sort is unchecked against measurements", "r²SCAN": 290.23, "HSE06": 290.25, "RPBE": 290.19, "PBEsol": 290.31}, {"member": "GaMe3", "note": "1s of C bonded to 3 H and Ga; its sort is unchecked against measurements", "r²SCAN": 289.58, "HSE06": 289.6, "RPBE": 289.56, "PBEsol": 289.67}, {"member": "GaMe2(OiPr)", "note": "1s of C bonded to 3 H and Ga; its sort is unchecked against measurements", "r²SCAN": 289.82, "HSE06": 289.85, "RPBE": 289.79, "PBEsol": 289.92}, {"member": "GaEt3", "note": "1s of C bonded to 3 H and C; its sort is unchecked against measurements", "r²SCAN": 290.32, "HSE06": 290.33, "RPBE": 290.27, "PBEsol": 290.34}, {"member": "Ga(NMe2)3", "note": "1s of C bonded to 3 H and N; its sort is unchecked against measurements", "r²SCAN": 291.04, "HSE06": 291.06, "RPBE": 290.96, "PBEsol": 291.03}, {"member": "Ga(iPr)3", "note": "1s of C bonded to 3 H and C; its sort is unchecked against measurements", "r²SCAN": 290.16, "HSE06": 290.17, "RPBE": 290.12, "PBEsol": 290.18}, {"member": "Ga(tBu)3", "note": "1s of C bonded to 3 H and C; its sort is unchecked against measurements", "r²SCAN": 289.98, "HSE06": 290.01, "RPBE": 289.94, "PBEsol": 290.02}, {"member": "Ga(acac)3", "note": "1s of C bonded to 3 H and C; its sort is unchecked against measurements", "r²SCAN": 290.43, "HSE06": 290.47, "RPBE": 290.36, "PBEsol": 290.43}, {"member": "Ga(NEt2)3", "note": "1s of C bonded to 3 H and C; its sort is unchecked against measurements", "r²SCAN": 290.06, "HSE06": 290.09, "RPBE": 290.01, "PBEsol": 290.08}], "agreement": {"margin": 0.1, "all methods": {"on_each_member's_sign": {"agree": 9, "disagree": 0}, "on_each_pair's_order": {"agree": 30, "disagree": 0, "too_close_to_tell": 6}}, "HSE06 against r²SCAN": {"on_each_member's_sign": {"agree": 9, "disagree": 0}, "on_each_pair's_order": {"agree": 32, "disagree": 0, "too_close_to_tell": 4}, "mean_difference": 0.0233, "mean_absolute_difference_as_percent_of_the_mean_size": 0.0, "mean_absolute_difference_in_changes_between_members_as_percent_of_their_mean_size": 2.5}, "RPBE against r²SCAN": {"on_each_member's_sign": {"agree": 9, "disagree": 0}, "on_each_pair's_order": {"agree": 31, "disagree": 0, "too_close_to_tell": 5}, "mean_difference": -0.0467, "mean_absolute_difference_as_percent_of_the_mean_size": 0.0, "mean_absolute_difference_in_changes_between_members_as_percent_of_their_mean_size": 4.6}, "PBEsol against r²SCAN": {"on_each_member's_sign": {"agree": 9, "disagree": 0}, "on_each_pair's_order": {"agree": 30, "disagree": 0, "too_close_to_tell": 6}, "mean_difference": 0.04, "mean_absolute_difference_as_percent_of_the_mean_size": 0.0, "mean_absolute_difference_in_changes_between_members_as_percent_of_their_mean_size": 10.0}}}, {"quantity": "O 1s binding energy from the vacuum level, in eV", "methods_and_checks": ["Plane-wave PAW DFT in VASP 6.6.1, as the difference of total energies with and without a core hole, corrected on a surface for the hole's periodic images. Each functional takes the same structure, which r²SCAN+rVV10 in our DFT code relaxed, mostly from a learned potential's proposal. Each element's binding energies are tied to one measured line, so the functionals' agreement on their size shows little, and it's their changes between members that test them. The runs have a frozen core, and on our test molecules r²SCAN's 2p shifts of Al, Si, P and S were on average 6 to 7% larger than all-electron PySCF's, by up to 0.6 eV, and some metals' were off by as large a share or more. A small shift whose initial- and final-state parts nearly cancel can be off by a larger one. A member with unlike atoms of an element gives the sort that its note names. Unless the quantity names an element, that atom can be of another element from one member to the next, as the one that binds comes first. Outside metals each face has its own zero, its vacuum level, so a change of binding energy between faces includes that of their potentials, and spectra wouldn't show it as it stands. Members can differ in their site and coverage, and their own records have the known errors."], "members": [{"member": "GaMe2(OiPr)", "note": "1s of O bonded to C and Ga; its sort is unchecked against measurements", "r²SCAN": 536.43, "HSE06": 536.39, "RPBE": 536.37, "PBEsol": 536.61}, {"member": "Ga(acac)3", "note": "1s of O bonded to C and Ga; its sort is unchecked against measurements", "r²SCAN": 536.8, "HSE06": 536.74, "RPBE": 536.67, "PBEsol": 536.89}], "agreement": {"margin": 0.1, "all methods": {"on_each_member's_sign": {"agree": 2, "disagree": 0}, "on_each_pair's_order": {"agree": 1, "disagree": 0}}, "HSE06 against r²SCAN": {"on_each_member's_sign": {"agree": 2, "disagree": 0}, "on_each_pair's_order": {"agree": 1, "disagree": 0}, "mean_difference": -0.05, "mean_absolute_difference_as_percent_of_the_mean_size": 0.0, "mean_absolute_difference_in_changes_between_members_as_percent_of_their_mean_size": 5.4}, "RPBE against r²SCAN": {"on_each_member's_sign": {"agree": 2, "disagree": 0}, "on_each_pair's_order": {"agree": 1, "disagree": 0}, "mean_difference": -0.095, "mean_absolute_difference_as_percent_of_the_mean_size": 0.0, "mean_absolute_difference_in_changes_between_members_as_percent_of_their_mean_size": 18.9}, "PBEsol against r²SCAN": {"on_each_member's_sign": {"agree": 2, "disagree": 0}, "on_each_pair's_order": {"agree": 1, "disagree": 0}, "mean_difference": 0.135, "mean_absolute_difference_as_percent_of_the_mean_size": 0.0, "mean_absolute_difference_in_changes_between_members_as_percent_of_their_mean_size": 24.3}}}, {"quantity": "N 1s binding energy from the vacuum level, in eV", "methods_and_checks": ["Plane-wave PAW DFT in VASP 6.6.1, as the difference of total energies with and without a core hole, corrected on a surface for the hole's periodic images. Each functional takes the same structure, which r²SCAN+rVV10 in our DFT code relaxed, mostly from a learned potential's proposal. Each element's binding energies are tied to one measured line, so the functionals' agreement on their size shows little, and it's their changes between members that test them. The runs have a frozen core, and on our test molecules r²SCAN's 2p shifts of Al, Si, P and S were on average 6 to 7% larger than all-electron PySCF's, by up to 0.6 eV, and some metals' were off by as large a share or more. A small shift whose initial- and final-state parts nearly cancel can be off by a larger one. A member with unlike atoms of an element gives the sort that its note names. Unless the quantity names an element, that atom can be of another element from one member to the next, as the one that binds comes first. Outside metals each face has its own zero, its vacuum level, so a change of binding energy between faces includes that of their potentials, and spectra wouldn't show it as it stands. Members can differ in their site and coverage, and their own records have the known errors."], "members": [{"member": "Ga(NMe2)3", "note": "1s of N bonded to 2 C and Ga; its sort is unchecked against measurements", "r²SCAN": 403.54, "HSE06": 403.57, "RPBE": 403.48, "PBEsol": 403.71}, {"member": "Ga(NEt2)3", "note": "1s of N bonded to 2 C and Ga; its sort is unchecked against measurements", "r²SCAN": 403.1, "HSE06": 403.14, "RPBE": 403.04, "PBEsol": 403.29}], "agreement": {"margin": 0.1, "all methods": {"on_each_member's_sign": {"agree": 2, "disagree": 0}, "on_each_pair's_order": {"agree": 1, "disagree": 0}}, "HSE06 against r²SCAN": {"on_each_member's_sign": {"agree": 2, "disagree": 0}, "on_each_pair's_order": {"agree": 1, "disagree": 0}, "mean_difference": 0.035, "mean_absolute_difference_as_percent_of_the_mean_size": 0.0, "mean_absolute_difference_in_changes_between_members_as_percent_of_their_mean_size": 2.3}, "RPBE against r²SCAN": {"on_each_member's_sign": {"agree": 2, "disagree": 0}, "on_each_pair's_order": {"agree": 1, "disagree": 0}, "mean_difference": -0.06, "mean_absolute_difference_as_percent_of_the_mean_size": 0.0, "mean_absolute_difference_in_changes_between_members_as_percent_of_their_mean_size": 0.0}, "PBEsol against r²SCAN": {"on_each_member's_sign": {"agree": 2, "disagree": 0}, "on_each_pair's_order": {"agree": 1, "disagree": 0}, "mean_difference": 0.18, "mean_absolute_difference_as_percent_of_the_mean_size": 0.0, "mean_absolute_difference_in_changes_between_members_as_percent_of_their_mean_size": 4.5}}}]}